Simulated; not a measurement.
{"title": "PH₃(g) → PH₂* + H*, at the two atoms of one dimer (bare Si and bare Si) on Si(001)-2×1, with one As atom just under the site", "sort": "dissociative adsorption", "process": "epitaxy on Si from the vapour, or its doping, pretreatment or contamination", "equation": "PH₃(g) → PH₂* + H*", "surface": "Si(001)-2×1, with one As atom just under the site: rows of dimers, eight to a cell. It is clean. The site is the two atoms of one dimer (Si and Si), which are bare. In the equation, * marks a group on the surface.", "molecules": ["phosphine"], "series": [{"series": "dissociative adsorption, as a guest atom changes (reaction: PH₃(g) → PH₂* + H*; crystal: Si; face: (001)-2×1; cover of the other sites: none; at the two atoms of one dimer (bare Si and bare Si))", "what_changes": "a guest atom", "here": "with one As atom just under the site"}, {"series": "dissociative adsorption, as the reaction changes (crystal: Si; face: (001)-2×1; cover of the other sites: none; a guest atom: with one As atom just under the site; at the two atoms of one dimer (bare Si and bare Si))", "what_changes": "the reaction", "here": "PH₃(g) → PH₂* + H*"}], "method": {"slab": "The slab has 7 atomic layers, and was built at the bulk's r²SCAN+rVV10 lattice constants. Its lowest two layers are held, as is the underside's ending of H. The top's reconstruction and cover were chosen, and weren't tested against others. For this record DFT relaxed all but the 64 held atoms of the slab's 144 (Si₁₁₁AsH₃₂), in a periodic cell of 15.37 by 15.37 Å at 90° (2.36 nm²) that is 25 Å high.", "dft": "Plane-wave PAW DFT in our DFT code, with a cutoff of 510 eV (around which the plane waves fade out), the single k-point (0.25, 0.25), Gaussian smearing of 0.02 eV and a dipole correction. Each gas is one molecule in a box, at the same cutoff. Structures were converged on r²SCAN+rVV10's own forces, to 0.03 eV/Å unless a doubt says otherwise, by our optimiser, in which a learned potential only chooses the next point. Each energy is then a single point with a search for lower electronic states, magnetic ones included. The values in HSE06-D3(BJ), rev-vdW-DF2 and RPBE are such single points on r²SCAN+rVV10's structures, and not those methods' own minima or saddles. RPBE has no dispersion term, so can put a state that dispersion binds, as it does a large adsorbed molecule, far too high.", "search": "Paths were searched with the potential PET-MAD (PET-MAD-S 1.6, learned from r²SCAN without spin), with D3(BJ) added. From 2 choices of reacting atoms it relaxed 214 poses with the bonds half made, tried to climb from 24 of them to saddles, and drove the bonds from 20 other starts, and found 39 paths, repeats included. Some of those tries were on this slab with its other bare atoms of group IV capped by H, since the potential can let them catch the fragments. A saddle from there was only a first guess on the bare slab. 3 of the lowest paths were then tried in DFT. The record gives one that runs downhill from the gas if there is one, and otherwise the lowest, preferring those without side reactions. Each saddle has a negative curvature in DFT, and was followed down on both sides. A lower path, or another reaction altogether, may exist. Any barrier between the gas and the path's start wasn't searched for in DFT. For the product, DFT also began from a like step's form, with this step's elements put in and relaxed on a learned potential.", "zero_point_terms": "They are harmonic, from the vibrations of 10 atoms at and around the reacting bonds, with all the others held. Each is for r²SCAN+rVV10's own states, and needn't suit a method whose value is between others.", "warnings": "The optimiser's points go through the program's interface for dynamics, which can warn of a trajectory's energy whenever the search jumps to an unrelated structure. A real change of electronic state at a given structure shows against its single point, and is then listed as a doubt."}, "known_errors": ["This sort of step missed our check against measurements. Against 3 measured activation energies of hydrides' and HCl's sticking on Si(001) and Ge(001), with zero-point terms added and the lowest of our mechanisms for each, r²SCAN+rVV10 was off by 0.33 eV on average (98% of their mean size), and too low in each. On the same structures the error was 0.26 eV (77%) in HSE06-D3(BJ), 0.21 eV (62%) in rev-vdW-DF2, 0.19 eV (57%) in RPBE. An apparent activation energy of sticking is only a rough measure of the saddle's energy from the gas.", "In 94 random steps of this kind, a second search with two to four times the tries found a path more than 0.1 eV lower, or one with no barrier, in 6, where barriers averaged 1.0 eV. Six slower ones hadn't ended, and neither search can find a mechanism that wasn't among its routes.", "On our structures, mostly of non-metals, VASP's single points repeated 133 of r²SCAN+rVV10's barriers to 0.008 eV on average (1% of their mean size), and 159 reaction energies to 0.012 eV (1%). A finer k-mesh moved such values by under 0.01 eV on average (under 1%), and by 0.17 eV at most.", "Energies are electronic ones, extrapolated to no smearing, with no zero-point, thermal or entropy terms and no spin–orbit coupling. They hold for this slab and coverage, and the slab's size wasn't varied for this case."], "doubts": ["Some of these results are doubtful; see the notes after them."], "reacting_bonds": {"site_and_mechanism": "PH₂ goes to a surface Si atom and H to the other", "bonds_to_form": ["P145–Si12", "H146–Si11"], "bonds_to_break": ["P145–H146"]}, "outcome": "One saddle was found on the path.", "values": [{"quantity": "barrier", "definition": "The energy of the saddle less that of the path's start.", "eV": {"r²SCAN+rVV10": 0.79, "HSE06-D3(BJ)": 0.89, "rev-vdW-DF2": 0.77, "RPBE": 0.73}, "agreement": "The slab's 3 methods with dispersion span 0.12 eV, or 15% of r²SCAN+rVV10's value.", "zero_point_term_to_add_eV": {"r²SCAN+rVV10": -0.1}}, {"quantity": "saddle's energy from the gas", "definition": "The energy of the saddle less that of the reactants apart. It's negative where the saddle lies below the gas's level.", "eV": {"r²SCAN+rVV10": -0.46, "HSE06-D3(BJ)": -0.47, "rev-vdW-DF2": -0.33, "RPBE": 0.08}, "agreement": "The slab's 3 methods with dispersion agree on the sign, and span 0.14 eV, or 30% of r²SCAN+rVV10's value. RPBE, without dispersion, has the opposite sign to r²SCAN+rVV10.", "zero_point_term_to_add_eV": {"r²SCAN+rVV10": 0.0}}, {"quantity": "reverse barrier", "definition": "The energy of the saddle less that of the path's end.", "eV": {"r²SCAN+rVV10": 1.73, "HSE06-D3(BJ)": 1.72, "rev-vdW-DF2": 1.63, "RPBE": 1.64}, "agreement": "The slab's 3 methods with dispersion span 0.10 eV, or 6% of r²SCAN+rVV10's value.", "zero_point_term_to_add_eV": {"r²SCAN+rVV10": -0.07}}, {"quantity": "adsorption energy", "definition": "The energy of the path's start less that of the reactants apart. It's negative where the gas binds. In that state Si12–P145 formed already, though none of the step's bonds has parted. Only places near the reacting sites were searched.", "eV": {"r²SCAN+rVV10": -1.25, "HSE06-D3(BJ)": -1.36, "rev-vdW-DF2": -1.1, "RPBE": -0.66}, "agreement": "The slab's 3 methods with dispersion agree on the sign, and span 0.26 eV, or 21% of r²SCAN+rVV10's value. RPBE, without dispersion, has the same sign as r²SCAN+rVV10.", "zero_point_term_to_add_eV": {"r²SCAN+rVV10": 0.1}}, {"quantity": "reaction energy", "definition": "The energy of the path's end less that of the reactants apart. It's negative where the step releases energy. The product is the minimum in which this path ends, and may not be the lowest.", "eV": {"r²SCAN+rVV10": -2.19, "HSE06-D3(BJ)": -2.19, "rev-vdW-DF2": -1.97, "RPBE": -1.56}, "agreement": "The slab's 3 methods with dispersion agree on the sign, and span 0.22 eV, or 10% of r²SCAN+rVV10's value. RPBE, without dispersion, has the same sign as r²SCAN+rVV10.", "zero_point_term_to_add_eV": {"r²SCAN+rVV10": 0.06}}, {"quantity": "reaction energy to the lowest product found", "definition": "The same equation's energy, to the lowest product found, which DFT relaxed from a form that this or a like step had reached. This case's series take this value. Its route or site, before it relaxed: PH₂ goes to a surface Si atom and H to the other. In it Si11 is bonded to P145, Si27, Si12 and As23; Si12 is bonded to H146, Si28, Si24 and Si11; P145 is bonded to H147, H148 and Si11; H146 is bonded to Si12.", "eV": {"r²SCAN+rVV10": -2.46, "HSE06-D3(BJ)": -2.55, "rev-vdW-DF2": -2.15, "RPBE": -1.76}, "agreement": "The slab's 3 methods with dispersion agree on the sign, and span 0.40 eV, or 16% of r²SCAN+rVV10's value. RPBE, without dispersion, has the same sign as r²SCAN+rVV10."}], "rate_constants": {"about": "log₁₀ of rates in s⁻¹ over one saddle at one site, by harmonic transition-state theory. Each takes its method's energies, and r²SCAN+rVV10's quantum vibrations of the atoms that the zero-point terms cover, with those under 50 cm⁻¹ raised to that. The spread is that of the methods with dispersion. It isn't the whole error, since tunnelling, other paths, anharmonic motion and the other atoms' entropy are left out. None is given where a barrier is too low for the theory, or from a molecule that the method binds by under 3kT. They haven't been checked against measurements, and aren't rates of growth or etching.", "tables": [{"of": "From the gas over the saddle. It's for a free site and an ideal gas at 1 Torr, and holds while adsorbed molecules mostly desorb again. None is given where they would mostly fill the site.", "rates": [{"celsius": 400, "log10_per_second": {"r²SCAN+rVV10": null, "HSE06-D3(BJ)": null, "rev-vdW-DF2": 4.4, "RPBE": 1.3}}, {"celsius": 600, "log10_per_second": {"r²SCAN+rVV10": 4.6, "HSE06-D3(BJ)": 4.7, "rev-vdW-DF2": 3.9, "RPBE": 1.5}, "spread_in_decades": 0.8}, {"celsius": 800, "log10_per_second": {"r²SCAN+rVV10": 4.3, "HSE06-D3(BJ)": 4.3, "rev-vdW-DF2": 3.7, "RPBE": 1.7}, "spread_in_decades": 0.6}, {"celsius": 1000, "log10_per_second": {"r²SCAN+rVV10": 4.0, "HSE06-D3(BJ)": 4.1, "rev-vdW-DF2": 3.5, "RPBE": 1.9}, "spread_in_decades": 0.6}]}, {"of": "From the path's start over the saddle. The molecule can desorb instead, so this doesn't rank gases by how readily they react.", "rates": [{"celsius": 400, "log10_per_second": {"r²SCAN+rVV10": 7.3, "HSE06-D3(BJ)": 6.5, "rev-vdW-DF2": 7.4, "RPBE": 7.7}, "spread_in_decades": 0.9}, {"celsius": 600, "log10_per_second": {"r²SCAN+rVV10": 8.5, "HSE06-D3(BJ)": 7.9, "rev-vdW-DF2": 8.6, "RPBE": 8.8}, "spread_in_decades": 0.7}, {"celsius": 800, "log10_per_second": {"r²SCAN+rVV10": 9.3, "HSE06-D3(BJ)": 8.8, "rev-vdW-DF2": 9.4, "RPBE": 9.5}, "spread_in_decades": 0.6}, {"celsius": 1000, "log10_per_second": {"r²SCAN+rVV10": 9.8, "HSE06-D3(BJ)": 9.4, "rev-vdW-DF2": 9.9, "RPBE": 10.0}, "spread_in_decades": 0.5}]}, {"of": "Backwards from the path's end over the saddle.", "rates": [{"celsius": 400, "log10_per_second": {"r²SCAN+rVV10": 0.2, "HSE06-D3(BJ)": 0.3, "rev-vdW-DF2": 0.9, "RPBE": 0.9}, "spread_in_decades": 0.7}, {"celsius": 600, "log10_per_second": {"r²SCAN+rVV10": 3.1, "HSE06-D3(BJ)": 3.1, "rev-vdW-DF2": 3.6, "RPBE": 3.6}, "spread_in_decades": 0.5}, {"celsius": 800, "log10_per_second": {"r²SCAN+rVV10": 4.9, "HSE06-D3(BJ)": 5.0, "rev-vdW-DF2": 5.4, "RPBE": 5.3}, "spread_in_decades": 0.5}, {"celsius": 1000, "log10_per_second": {"r²SCAN+rVV10": 6.2, "HSE06-D3(BJ)": 6.2, "rev-vdW-DF2": 6.6, "RPBE": 6.5}, "spread_in_decades": 0.4}]}]}, "notes": ["HSE06-D3(BJ)'s values are less sure, since the program warned of the surface before the step, the path's start, the saddle and the path's end (dispersion reference change, gap may close).", "RPBE's values are less sure, since the program warned of the path's end (unconfirmed state)."], "states": {"about": "All of these are r²SCAN+rVV10's, unless a key names another method. An atom's number is its place in the cell, and a bonded neighbour is any atom within about 1.3 times the sum of the covalent radii, which at a saddle can be a mere contact. Energies count from the surface before the step, with any arriving gas far away. An imaginary wavenumber is from DFT's curvature along a direction that the optimiser's model gave, so its size is a lower limit. Stiff vibrations are the harmonic ones above 1300 cm⁻¹, of the atoms around the reacting bonds alone. Bader's charges are left out where their basins were doubtful, and on a slab with covalent bonds between like atoms, where their signs can mislead. Löwdin's are on another scale, and are too positive by the electrons that their orbitals miss, as their mean shows. Atoms' moments are Hirshfeld's. A slab's gap and edges are those of the whole thin slab at its k-points, surface states and underside included, so they aren't the material's own. Those points omit Γ, so they can overstate even the slab's gap, and serve only to compare states. Where a molecule has no bound empty level, its LUMO is a state of its box. The dipole is the whole cell's, and is positive where its positive end is on top.", "in_order": [{"state": "the surface before the step", "is": "a minimum", "bonded_neighbours_Å": {"Si11": "Si12 2.37, Si27 2.41, As23 2.50", "Si12": "Si28 2.31, Si24 2.32, Si11 2.37"}, "loewdin_charges_e": {"Si11": -0.08, "Si12": 0.15, "mean of all atoms": 0.04}, "moments_muB": {"cell": 1.0, "Si12": 0.25, "Si7": 0.12, "Si15": 0.11}, "gap_eV": {"r²SCAN+rVV10": 0.23, "HSE06-D3(BJ)": 0.38}, "band_edges_from_the_vacuum_eV": {"r²SCAN+rVV10": {"highest_filled": -4.98, "lowest_empty": -4.75}, "HSE06-D3(BJ)": {"highest_filled": -4.93, "lowest_empty": -4.55}}, "dipole_e_Å": -0.38}, {"state": "the arriving gas", "is": "a molecule of PH₃", "lengths_Å": {"P145–H146": 1.42}, "stiff_vibrations_per_cm": [2395, 2403, 2405], "bonded_neighbours_Å": {"P145": "H146 1.42, H147 1.42, H148 1.42", "H146": "P145 1.42"}, "loewdin_charges_e": {"P145": 0.06, "H146": 0.04, "mean of all atoms": 0.05}, "homo_lumo_gap_eV": {"r²SCAN+rVV10": 6.77, "HSE06-D3(BJ)": 6.92}}, {"state": "the path's start", "is": "a minimum", "energy_eV": -1.25, "lengths_Å": {"P145–Si12": 2.29, "H146–Si11": 4.12, "P145–H146": 1.41}, "stiff_vibrations_per_cm": [2348, 2455, 2471], "bonded_neighbours_Å": {"Si11": "Si27 2.42, Si12 2.45, As23 2.50", "Si12": "P145 2.29, Si28 2.36, Si24 2.36, Si11 2.45", "P145": "H146 1.41, H147 1.41, H148 1.42, Si12 2.29", "H146": "P145 1.41"}, "loewdin_charges_e": {"Si11": -0.12, "Si12": 0.09, "P145": 0.47, "H146": 0.08, "mean of all atoms": 0.04}, "moments_muB": {"cell": 1.0, "Si2": 0.11, "Si5": 0.11, "Si10": 0.11}, "gap_eV": {"r²SCAN+rVV10": 0.11, "HSE06-D3(BJ)": 0.17}, "dipole_e_Å": 0.15}, {"state": "the saddle", "is": "a saddle", "energy_eV": -0.46, "lengths_Å": {"P145–Si12": 2.28, "H146–Si11": 2.0, "P145–H146": 1.6}, "angles_deg": {"H146–P145–Si12": 86, "P145–H146–Si11": 116}, "imaginary_wavenumber_per_cm": 928, "stiff_vibrations_per_cm": [1407, 2325, 2442], "bonded_neighbours_Å": {"Si11": "Si27 2.38, Si12 2.42, As23 2.45", "Si12": "P145 2.28, Si28 2.34, Si24 2.35, Si11 2.42", "P145": "H147 1.41, H148 1.42, H146 1.60, Si12 2.28", "H146": "P145 1.60"}, "loewdin_charges_e": {"Si11": -0.06, "Si12": 0.09, "P145": 0.27, "H146": 0.06, "mean of all atoms": 0.04}, "moments_muB": {"cell": 1.0, "Si7": 0.15, "Si4": 0.13}, "gap_eV": {"r²SCAN+rVV10": 0.11, "HSE06-D3(BJ)": 0.16}, "dipole_e_Å": 0.02}, {"state": "the path's end", "is": "a minimum", "energy_eV": -2.19, "lengths_Å": {"P145–Si12": 2.27, "H146–Si11": 1.49, "P145–H146": 3.85}, "stiff_vibrations_per_cm": [2177, 2343, 2360], "bonded_neighbours_Å": {"Si11": "H146 1.49, Si27 2.35, Si12 2.40, As23 2.42", "Si12": "P145 2.27, Si24 2.36, Si28 2.36, Si11 2.40", "P145": "H147 1.42, H148 1.42, Si12 2.27", "H146": "Si11 1.49"}, "loewdin_charges_e": {"Si11": 0.25, "Si12": 0.14, "P145": 0.0, "H146": -0.03, "mean of all atoms": 0.04}, "moments_muB": {"cell": 1.0, "Si4": 0.13, "Si7": 0.11}, "gap_eV": {"r²SCAN+rVV10": 0.11, "HSE06-D3(BJ)": 0.15}, "dipole_e_Å": -0.32}]}, "structures": {"about": "Positions in Å of the reacting groups and the atoms that hold them, with the vacuum along +z. The slab is periodic in its plane, so two bonded atoms may be printed a cell apart. The minima and saddles are r²SCAN+rVV10's.", "the path's start": "Si11 8.32 7.68 15.34; Si12 10.70 7.71 14.74; As23 7.82 5.83 13.73; Si24 11.41 5.69 13.74; Si27 7.81 9.47 13.80; Si28 11.42 9.71 13.75; P145 11.83 7.68 16.73; H146 11.60 6.58 17.59; H147 11.62 8.78 17.58; H148 13.24 7.66 16.59", "the saddle": "Si11 8.41 7.69 15.15; Si12 10.81 7.69 14.78; As23 7.81 5.80 13.72; Si24 11.43 5.67 13.76; Si27 7.78 9.53 13.78; Si28 11.43 9.71 13.78; P145 10.79 7.52 17.06; H146 9.22 7.22 16.91; H147 10.72 8.84 17.53; H148 11.92 7.02 17.77", "the path's end": "Si11 8.50 7.71 14.98; Si12 10.91 7.68 14.97; As23 7.82 5.77 13.70; Si24 11.42 5.72 13.77; Si27 7.79 9.58 13.74; Si28 11.42 9.66 13.78; P145 11.63 7.50 17.11; H146 7.86 7.55 16.31; H147 11.69 8.91 17.31; H148 12.99 7.42 16.71"}, "notes_on_the_results": {"doubts": ["The program warned of the lowest product in HSE06-D3(BJ) (dispersion reference change)."]}, "run_times": ["relaxations with the learned potential PET-MAD and D3(BJ) (144 atoms): 66 s on 8 vCPUs (Intel Xeon).", "r²SCAN+rVV10 relaxation in our DFT code, with the learned potential PET-MAD choosing the steps, 11 runs (144 to 148 atoms): 313 to 1,197 s each on 16 vCPUs (AMD EPYC, AMD EPYC 9755, Intel Xeon, Intel Xeon 6975P-C).", "r²SCAN+rVV10 single point in our DFT code, with a search for lower electronic states, 14 runs (144 to 148 atoms): 237 to 885 s each on 16 vCPUs (AMD EPYC, AMD EPYC 9755, Intel Xeon, Intel Xeon 6975P-C).", "search for the step's paths with the learned potential PET-MAD and D3(BJ), 2 runs (148 to 162 atoms): 2,798 to 3,890 s each on 16 vCPUs (AMD EPYC, Intel Xeon).", "r²SCAN+rVV10 relaxation of a molecule in our DFT code, with the learned potential PET-MAD choosing the steps, 2 runs (4 atoms): 12 to 22 s each on 8 vCPUs (AMD EPYC).", "r²SCAN+rVV10 single point of a molecule in our DFT code, with a search for lower electronic states (4 atoms): 16 s on 8 vCPUs (AMD EPYC).", "r²SCAN+rVV10 search for saddles and their ends in our DFT code, with the learned potential PET-MAD choosing the steps (148 atoms): 3,126 s on 16 vCPUs (AMD EPYC).", "search for the lowest product with the learned potential PET-MAD and D3(BJ) (148 atoms): 382 s on 16 vCPUs (AMD EPYC).", "rev-vdW-DF2 single point in our DFT code, with a search for lower electronic states, 2 runs (144 to 148 atoms): 157 to 263 s each on 16 vCPUs (AMD EPYC, AMD EPYC 9755).", "RPBE single point in our DFT code, with a search for lower electronic states, 2 runs (144 to 148 atoms): 150 to 250 s each on 16 vCPUs (AMD EPYC, AMD EPYC 9755).", "HSE06-D3(BJ) single point in our DFT code, with a search for lower electronic states (148 atoms): 24 s on one H100.", "rev-vdW-DF2 single point of a molecule in our DFT code, with a search for lower electronic states (4 atoms): 9 s on 8 vCPUs (AMD EPYC).", "RPBE single point of a molecule in our DFT code, with a search for lower electronic states (4 atoms): 6 s on 8 vCPUs (AMD EPYC).", "HSE06-D3(BJ) single point of a molecule in our DFT code, with a search for lower electronic states (4 atoms): 10 s on 8 vCPUs (AMD EPYC).", "HSE06-D3(BJ) single point in our DFT code, with a search for lower electronic states (144 atoms): 23 s on one H200.", "rev-vdW-DF2 single points on 3 structures in our DFT code, with a search for lower electronic states (148 atoms): 811 s on 16 vCPUs (Intel Xeon).", "RPBE single points on 3 structures in our DFT code, with a search for lower electronic states (148 atoms): 741 s on 16 vCPUs (AMD EPYC).", "HSE06-D3(BJ) single points on 3 structures in our DFT code, with a search for lower electronic states (148 atoms): 72 s on one H200.", "r²SCAN+rVV10 force constants by finite differences in our DFT code, 4 runs (144 to 148 atoms): 1,179 to 2,399 s each on 16 vCPUs (AMD EPYC).", "r²SCAN+rVV10 force constants by finite differences in our DFT code (4 atoms): 36 s on 8 vCPUs (AMD EPYC)."]}